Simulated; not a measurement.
{"series": "Responses to fields and strains: HfO2 with 2 Lu on cation sites and 1 anion vacancy, in a cell of 32 formula units, as a (111) film", "what_changes": "the strain", "about": "These values are gathered from the members' own records, and the series may have further members that aren't given here. A pair of members is compared in the methods that have both. The methods disagree on it if two put it in opposite orders, each by more than any stated margin, and it's otherwise too close to tell if one is within that margin. Signs are counted likewise. A percentage is null where the mean size is within the margin. Agreement between methods doesn't show that they're right.", "quantities": [{"quantity": "the polar phase's static permittivity normal to the film", "methods_and_checks": ["DFT, for one domain at 0 K, from structures that the learned potential PET-MAD proposed. Each functional has its own relaxations. Against measurements, the static permittivity of stress-free cells in r²SCAN+rVV10 had errors of −31 to +145% (8 values) in HfO2 and its alloys and −11 to +27% (6 values) in ZrO2 and its alloys."], "members": [{"member": "-2%", "r²SCAN+rVV10": 20.7, "r²SCAN": 21.4, "PBEsol": 22.0, "LDA": 20.9}, {"member": "0%", "r²SCAN+rVV10": 20.5, "r²SCAN": 21.1, "PBEsol": 21.8, "LDA": 20.7}, {"member": "2%", "r²SCAN+rVV10": 21.8, "r²SCAN": 22.6, "PBEsol": 23.3, "LDA": 22.2}], "agreement": {"margin": 0.2, "all methods": {"on_each_member's_sign": {"agree": 3, "disagree": 0}, "on_each_pair's_order": {"agree": 2, "disagree": 0, "too_close_to_tell": 1}}, "r²SCAN against r²SCAN+rVV10": {"on_each_member's_sign": {"agree": 3, "disagree": 0}, "on_each_pair's_order": {"agree": 2, "disagree": 0, "too_close_to_tell": 1}, "mean_difference": 0.7, "mean_absolute_difference_as_percent_of_the_mean_size": 3.3, "mean_absolute_difference_in_changes_between_members_as_percent_of_their_mean_size": 15.4}, "PBEsol against r²SCAN+rVV10": {"on_each_member's_sign": {"agree": 3, "disagree": 0}, "on_each_pair's_order": {"agree": 2, "disagree": 0, "too_close_to_tell": 1}, "mean_difference": 1.37, "mean_absolute_difference_as_percent_of_the_mean_size": 6.5, "mean_absolute_difference_in_changes_between_members_as_percent_of_their_mean_size": 15.4}, "LDA against r²SCAN+rVV10": {"on_each_member's_sign": {"agree": 3, "disagree": 0}, "on_each_pair's_order": {"agree": 2, "disagree": 0, "too_close_to_tell": 1}, "mean_difference": 0.267, "mean_absolute_difference_as_percent_of_the_mean_size": 1.3, "mean_absolute_difference_in_changes_between_members_as_percent_of_their_mean_size": 15.4}}}, {"quantity": "the polar phase's e33, in C/m²", "methods_and_checks": ["DFT, for one domain at 0 K, from structures that the learned potential PET-MAD proposed. Each functional has its own relaxations. Signs are for an axis along the polarisation, as counted from the fluorite structure. This quantity wasn't checked against measurements in HfO2 or ZrO2."], "members": [{"member": "-2%", "r²SCAN+rVV10": -1.57, "r²SCAN": -1.35, "PBEsol": -1.48, "LDA": -1.7}, {"member": "0%", "r²SCAN+rVV10": -1.22, "r²SCAN": -1.09, "PBEsol": -1.15, "LDA": -1.28}, {"member": "2%", "r²SCAN+rVV10": -1.26, "r²SCAN": -1.38, "PBEsol": -1.21, "LDA": -1.15}], "agreement": {"margin": 0.015, "all methods": {"on_each_member's_sign": {"agree": 3, "disagree": 0}, "on_each_pair's_order": {"agree": 1, "disagree": 2}}, "r²SCAN against r²SCAN+rVV10": {"on_each_member's_sign": {"agree": 3, "disagree": 0}, "on_each_pair's_order": {"agree": 2, "disagree": 1}, "mean_difference": 0.0767, "mean_absolute_difference_as_percent_of_the_mean_size": 11.6, "mean_absolute_difference_in_changes_between_members_as_percent_of_their_mean_size": 97.1}, "PBEsol against r²SCAN+rVV10": {"on_each_member's_sign": {"agree": 3, "disagree": 0}, "on_each_pair's_order": {"agree": 3, "disagree": 0}, "mean_difference": 0.07, "mean_absolute_difference_as_percent_of_the_mean_size": 5.2, "mean_absolute_difference_in_changes_between_members_as_percent_of_their_mean_size": 11.4}, "LDA against r²SCAN+rVV10": {"on_each_member's_sign": {"agree": 3, "disagree": 0}, "on_each_pair's_order": {"agree": 2, "disagree": 1}, "mean_difference": -0.0267, "mean_absolute_difference_as_percent_of_the_mean_size": 7.4, "mean_absolute_difference_in_changes_between_members_as_percent_of_their_mean_size": 68.6}}}, {"quantity": "the polar phase's d33 with its plane clamped, in pm/V", "methods_and_checks": ["DFT, for one domain at 0 K, from structures that the learned potential PET-MAD proposed. Each functional has its own relaxations. Signs are for an axis along the polarisation, as counted from the fluorite structure. This quantity wasn't checked against measurements in HfO2 or ZrO2."], "members": [{"member": "-2%", "r²SCAN+rVV10": -2.56, "r²SCAN": -2.74, "PBEsol": -2.56, "LDA": -2.23}, {"member": "0%", "r²SCAN+rVV10": -1.55, "r²SCAN": -1.69, "PBEsol": -1.48, "LDA": -1.21}, {"member": "2%", "r²SCAN+rVV10": 0.01, "r²SCAN": -0.15, "PBEsol": 0.27, "LDA": 0.66}], "agreement": {"margin": 0.05, "all methods": {"on_each_member's_sign": {"agree": 2, "disagree": 1}, "on_each_pair's_order": {"agree": 3, "disagree": 0}}, "r²SCAN against r²SCAN+rVV10": {"on_each_member's_sign": {"agree": 2, "disagree": 0, "too_close_to_tell": 1}, "on_each_pair's_order": {"agree": 3, "disagree": 0}, "mean_difference": -0.16, "mean_absolute_difference_as_percent_of_the_mean_size": 11.7, "mean_absolute_difference_in_changes_between_members_as_percent_of_their_mean_size": 1.6}, "PBEsol against r²SCAN+rVV10": {"on_each_member's_sign": {"agree": 2, "disagree": 0, "too_close_to_tell": 1}, "on_each_pair's_order": {"agree": 3, "disagree": 0}, "mean_difference": 0.11, "mean_absolute_difference_as_percent_of_the_mean_size": 8.0, "mean_absolute_difference_in_changes_between_members_as_percent_of_their_mean_size": 10.1}, "LDA against r²SCAN+rVV10": {"on_each_member's_sign": {"agree": 2, "disagree": 0, "too_close_to_tell": 1}, "on_each_pair's_order": {"agree": 3, "disagree": 0}, "mean_difference": 0.44, "mean_absolute_difference_as_percent_of_the_mean_size": 32.0, "mean_absolute_difference_in_changes_between_members_as_percent_of_their_mean_size": 12.5}}}, {"quantity": "the tetragonal phase's static permittivity normal to the film, with its fourfold axis at about 55° to the film's normal", "methods_and_checks": ["DFT, for one domain at 0 K, from structures that the learned potential PET-MAD proposed. Each functional has its own relaxations. Against measurements, the static permittivity of stress-free cells in r²SCAN+rVV10 had errors of −31 to +145% (8 values) in HfO2 and its alloys and −11 to +27% (6 values) in ZrO2 and its alloys."], "members": [{"member": "-2%", "note": "In every method the tetragonal cell has distorted with the cell's own period, and only 34 to 76% of the Hf and Zr that could have eight bonds keep them. That can halve its permittivity.", "r²SCAN+rVV10": 29.2, "r²SCAN": 26.8, "PBEsol": 28.6, "LDA": 42.3}, {"member": "0%", "note": "In r²SCAN+rVV10, r²SCAN and PBEsol the tetragonal cell has distorted with the cell's own period, and only 65 to 76% of the Hf and Zr that could have eight bonds keep them. That can halve its permittivity.", "r²SCAN+rVV10": 38.0, "r²SCAN": 39.8, "PBEsol": 40.4, "LDA": 32.7}, {"member": "2%", "note": "In every method the tetragonal cell has distorted with the cell's own period, and only 19 to 34% of the Hf and Zr that could have eight bonds keep them. That can halve its permittivity.", "r²SCAN+rVV10": 24.1, "r²SCAN": 25.2, "PBEsol": 25.2, "LDA": 23.5}], "agreement": {"margin": 0.3, "all methods": {"on_each_member's_sign": {"agree": 3, "disagree": 0}, "on_each_pair's_order": {"agree": 2, "disagree": 1}}, "r²SCAN against r²SCAN+rVV10": {"on_each_member's_sign": {"agree": 3, "disagree": 0}, "on_each_pair's_order": {"agree": 3, "disagree": 0}, "mean_difference": 0.167, "mean_absolute_difference_as_percent_of_the_mean_size": 5.8, "mean_absolute_difference_in_changes_between_members_as_percent_of_their_mean_size": 30.2}, "PBEsol against r²SCAN+rVV10": {"on_each_member's_sign": {"agree": 3, "disagree": 0}, "on_each_pair's_order": {"agree": 3, "disagree": 0}, "mean_difference": 0.967, "mean_absolute_difference_as_percent_of_the_mean_size": 4.5, "mean_absolute_difference_in_changes_between_members_as_percent_of_their_mean_size": 21.6}, "LDA against r²SCAN+rVV10": {"on_each_member's_sign": {"agree": 3, "disagree": 0}, "on_each_pair's_order": {"agree": 2, "disagree": 1}, "mean_difference": 2.4, "mean_absolute_difference_as_percent_of_the_mean_size": 20.8, "mean_absolute_difference_in_changes_between_members_as_percent_of_their_mean_size": 132.4}}}, {"quantity": "the monoclinic phase's static permittivity normal to the film, with its long axis (when stress-free) at about 55° to the film's normal, its twofold axis at about 55° to the film's normal and the normal within its acute angle", "methods_and_checks": ["DFT, for one domain at 0 K, from structures that the learned potential PET-MAD proposed. Each functional has its own relaxations. Against measurements, the static permittivity of stress-free cells in r²SCAN+rVV10 had errors of −31 to +145% (8 values) in HfO2 and its alloys and −11 to +27% (6 values) in ZrO2 and its alloys."], "members": [{"member": "-2%", "note": "In every method the monoclinic cell lies 32 to 38% of the way from the pure phase to the tetragonal phase, so its permittivity can be far from an undistorted one's.", "r²SCAN+rVV10": 20.6, "r²SCAN": 20.6, "PBEsol": 21.2, "LDA": 20.9}, {"member": "0%", "note": "In every method the monoclinic cell lies 27 to 31% of the way from the pure phase to the tetragonal phase, so its permittivity can be far from an undistorted one's.", "r²SCAN+rVV10": 23.7, "r²SCAN": 21.8, "PBEsol": 22.3}], "agreement": {"margin": 0.2, "all methods": {"on_each_member's_sign": {"agree": 2, "disagree": 0}, "on_each_pair's_order": {"agree": 1, "disagree": 0}}, "r²SCAN against r²SCAN+rVV10": {"on_each_member's_sign": {"agree": 2, "disagree": 0}, "on_each_pair's_order": {"agree": 1, "disagree": 0}, "mean_difference": -0.95, "mean_absolute_difference_as_percent_of_the_mean_size": 4.3, "mean_absolute_difference_in_changes_between_members_as_percent_of_their_mean_size": 61.3}, "PBEsol against r²SCAN+rVV10": {"on_each_member's_sign": {"agree": 2, "disagree": 0}, "on_each_pair's_order": {"agree": 1, "disagree": 0}, "mean_difference": -0.4, "mean_absolute_difference_as_percent_of_the_mean_size": 4.5, "mean_absolute_difference_in_changes_between_members_as_percent_of_their_mean_size": 64.5}}}]}